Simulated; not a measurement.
{"formula": "Ba2AuAl7", "space_group": "P-4m2", "property": "electric field gradients and quadrupole couplings", "method": {"name": "r²SCAN", "program": "dft", "known_error": "These runs use's own PAW data, which differ from the ground state's."}, "notes": ["The gradients are for atoms at rest. Vzz is the tensor's principal value of largest size. A coupling is the size of eQVzz/h, for the isotope's tabulated quadrupole moment Q (Stone, IAEA, INDC(NDS)-0833, 2021). A site's number counts its element's sites in the structure's order.", "Spin–orbit coupling is left out, which can move the gradients at and beside Au. In our tests it moved some heavy elements' by next to nothing, and Bi's in Bi₂Se₃ by over half."], "caution": "Some of these results are doubtful; see the notes after them.", "values": {"sites": {"Ba": {"Vzz_1e21_V_per_m2": -2.18, "asymmetry": 0.55, "isotope": "137Ba", "quadrupole_coupling_size_MHz": 12.4, "highest_NQR_line_MHz": 6.53}, "Au": {"Vzz_1e21_V_per_m2": -10.1, "asymmetry": 0.0, "Vzz_axis": "along c", "isotope": "197Au", "quadrupole_coupling_size_MHz": 134, "highest_NQR_line_MHz": 67.0}, "Al1": {"Vzz_1e21_V_per_m2": -2.52, "asymmetry": 0.0, "isotope": "27Al", "quadrupole_coupling_size_MHz": 8.94, "highest_NQR_line_MHz": 2.68}, "Al2": {"Vzz_1e21_V_per_m2": -2.17, "asymmetry": 0.0, "isotope": "27Al", "quadrupole_coupling_size_MHz": 7.69, "highest_NQR_line_MHz": 2.31}, "Al3": {"Vzz_1e21_V_per_m2": -2.13, "asymmetry": 0.0, "isotope": "27Al", "quadrupole_coupling_size_MHz": 7.56, "highest_NQR_line_MHz": 2.27}, "Al4": {"Vzz_1e21_V_per_m2": -0.44, "asymmetry": 0.24, "isotope": "27Al", "quadrupole_coupling_size_MHz": 1.55, "highest_NQR_line_MHz": 0.46}, "Al5": {"Vzz_1e21_V_per_m2": -0.43, "asymmetry": 0.31, "isotope": "27Al", "quadrupole_coupling_size_MHz": 1.53, "highest_NQR_line_MHz": 0.451}}}, "structure": {"cell": {"a": 4.531, "c": 11.354}, "sites": [["Ba", "2g", 0, 0.5, 0.2501], ["Au", "1a", 0, 0, 0], ["Al", "1b", 0.5, 0.5, 0], ["Al", "1c", 0.5, 0.5, 0.5], ["Al", "1d", 0, 0, 0.5], ["Al", "2g", 0, 0.5, 0.6331], ["Al", "2g", 0, 0.5, 0.876]], "relaxed_in": "r²SCAN", "starting_structure": "a calculated one from the Alexandria database"}, "ground_state": {"method": "r²SCAN", "program": "dft", "energy_above_hull_meV_per_atom": 35, "magnetic_order": "none"}, "notes_on_the_results": {"notes": ["At Au, a coarser mesh of k-points changes the gradient by 6%.", "By Löwdin's projections in the DFT code, Au's d orbitals hold 9.59 electrons, and dxy + dx²−y² − (dxz + dyz)/2 − dz² is 0.00, with z along the axis of Vzz. These counts move charge from anions to cations, so they compare only between sites with like neighbours, and to about 0.03 electron. A positive imbalance makes Vzz more positive, but uneven p orbitals, which aren't counted, often outweigh it.", "The gradient at Au is less sure than the known error says. Those of linear gold(I) were 11 to 38% too small, and those of square-planar gold(III) up to 1.9 mm/s off, most of all where the measured one is near zero.", "At Ba, Al1, Al2, Al3, Al4 and Al5, a coarser mesh of k-points may change the gradient by up to a quarter, or by 0.04 × 10²¹ V/m² where it is small.", "The remaining notes are on the crystal's structure and ground state.", "The crystal lies 35 meV per atom above another structure of this formula, one built by analogy with a form of La₂AuGa₇, in space group P4mm."]}, "run_times": {"this_property": ["r²SCAN single point with electric field gradients (10 atoms, 1,620 k-points): 48 s on 4 vCPUs (Intel Xeon).", "r²SCAN single point with electric field gradients on a coarser k-mesh as a check (10 atoms, 784 k-points): 85 s on 4 vCPUs (Intel Xeon).", "r²SCAN single point (10 atoms, 384 k-points): 19 s on 4 vCPUs (AMD EPYC).", "Together these used 10 vCPU-minutes."]}}